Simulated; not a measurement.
{"formula": "Pb2Cu3B4O11", "space_group": "P2/c", "property": "Bader charges", "method": {"name": "r²SCAN+U (U = 3 eV on Cu), with Bader's analysis of the density", "program": "our DFT code", "known_error": "In our tests on over 100 crystals, our DFT code's and VASP's mean charges of an element differed by 0.01 e in the median, and by about 0.3 e at most, in perchlorates, where our DFT code's match a calculation with all the electrons."}, "notes": ["Sites are numbered by element in the order of the structure's list, and are given only where an element's atoms differ by 0.05 e or more.", "A Bader charge is not an oxidation state: in a salt it's usually smaller, and in an alloy it also counts how the atoms share the space.", "Our own script averages the atoms' charges, and gives any maximum of the density on a bond between two like atoms of a non-metal or metalloid to those atoms.", "The values leave out spin–orbit coupling.", "The remaining notes are on the crystal's structure and ground state.", "In our tests on ten oxides and oxychlorides of divalent Cu, the gap in r²SCAN with a U missed measured ones by 0.4 eV on average, and was from 1.0 too narrow to 0.4 too wide.", "r²SCAN+U can choose the wrong magnetic order, or give one to a crystal that really has none.", "Where Cu is beyond divalent, the gap and the moments can be false: r²SCAN with a U gave both to LaCuO₃, whose films are paramagnetic metals (Wang et al., arXiv:2504.07369, 2025)."], "caution": "The crystal's structure or ground state is in some doubt; see the notes after the results.", "structure": {"cell": {"a": 6.816, "b": 4.728, "c": 15.494, "beta": 109.05}, "sites": [["Pb", "4g", 0.2073, 0.4209, 0.192], ["Cu", "2a", 0, 0, 0], ["Cu", "4g", 0.2893, 0.476, 0.4406], ["B", "4g", 0.1391, 0.0108, 0.8395], ["B", "4g", 0.4638, 0.0523, 0.5958], ["O", "2e", 0, 0.1121, 0.25], ["O", "4g", 0.0897, 0.1745, 0.4083], ["O", "4g", 0.1003, 0.3019, 0.8489], ["O", "4g", 0.2773, 0.0676, 0.0888], ["O", "4g", 0.355, 0.0553, 0.3415], ["O", "4g", 0.4755, 0.2866, 0.546]], "relaxed_in": "r²SCAN+U (U = 3 eV on Cu)", "starting_structure": "a measured one from the Crystallography Open Database"}, "values": {"mean_charges_e": {"Pb": 1.42, "Cu": 1.21, "B": 2.42, "O": -1.47}, "charges_of_unlike_sites_e": {"O1": -1.51, "O2": -1.35, "O3": -1.44, "O4": -1.47, "O5": -1.62, "O6": -1.45}, "mean_basin_volumes_Å3": {"Pb": 24.8, "Cu": 11.4, "B": 1.4, "O": 13.3}}, "ground_state": {"method": "r²SCAN+U", "program": "our DFT code", "energy_above_hull_meV_per_atom": 7, "magnetic_order": "ferrimagnetic", "kind_of_order_is_decided_in_this_method": false}, "notes_on_the_results": {"notes": ["The remaining notes are on the crystal's structure and ground state.", "The magnetic order is undecided, since the lowest states are too close to rank with confidence.", "The gap depends on the order: in r²SCAN+U and on the same k-points, another state, with opposed spins and no net moment, has a gap that is 0.19 eV wider."]}, "run_times": {"this_property": ["Our DFT code, r²SCAN+U single point with Bader charges (40 atoms, 80 k-points, spin-polarised): 1.9 min on 16 vCPUs (AMD EPYC)."]}}